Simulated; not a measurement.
{"formula": "Mg3V2O8", "space_group": "R-3m", "property": "point defect", "of": {"defect": "O vacancy", "site": ["O", "18h", 0.154, 0.846, 0.5824]}, "method": {"name": "HSE06 supercell at one k-point, with the atoms held where r²SCAN left them after a search in PBEsol, and corrected for its size, with a higher spin's energy counted from its closed shell's by a second code", "program": "VASP 6.6.1, with our DFT code for the band gap and the permittivities, our DFT code for the energy of a higher spin against its closed shell, and pydefect 0.10.1 for the correction", "known_error": "Seven anion vacancies' levels were 0.5 eV from measured ones on average. None of those checks against measurement had a state whose energy was counted from its closed shell's by a second code, as one is here."}, "notes": ["In such a compound of V, HSE06's gap may be too wide as well as too narrow, and the levels' depths err with it.", "The remaining notes are on the crystal's structure and ground state.", "In our tests on thirteen oxides of pentavalent V, the gap in r²SCAN was from 13% narrower than the measured one to 30% wider, and more often wider."], "caution": "Some of these results are doubtful; see the notes after them.", "values": {"host_band_gap_eV": 4.98, "stable_charges": [2, 1, 0], "further_charges_may_be_stable": true, "transition_levels": [{"charges": "+2/+1", "above_valence_band_eV": 2.11, "below_conduction_band_eV": 2.86}, {"charges": "+1/0", "above_valence_band_eV": 3.44, "below_conduction_band_eV": 1.53}]}, "structure": {"cell": {"a": 5.992, "c": 13.728}, "sites": [["Mg", "9d", 0.5, 0, 0.5], ["V", "6c", 0, 0, 0.3759], ["O", "6c", 0, 0, 0.2445], ["O", "18h", 0.154, 0.846, 0.5824]], "relaxed_in": "r²SCAN", "starting_structure": "a calculated one from the Materials Project"}, "ground_state": {"method": "r²SCAN", "program": "our DFT code", "energy_above_hull_meV_per_atom": 19, "magnetic_order": "none"}, "notes_on_the_results": {"notes": ["Charges from +2 to 0 were calculated, in a supercell of 78 atoms whose images lie 9.8 Å apart. There, at one mean-value k-point, away from Γ, VASP relaxed about 13 defect structures with PBEsol, and then, with r²SCAN, the best at each charge that the defect held. A relaxation stops, often at its first step in the second functional, once it is predicted to gain under 4 meV more in the first or 8 meV in the second, and that gain is counted. One that runs out of steps may have up to 50 meV left. The size correction (after Kumagai and Oba) uses a static permittivity of 8.4 to 9.3 by axis. Of two sites it is on the one that is lowest at a charge of +2, by 1.39 eV in PBEsol. Its other charges were started only there, and on another site its levels may differ.", "VASP then ran HSE06 on four of the defect's structures and on the perfect cell, with the atoms held. Those are the states that were stable in r²SCAN or might become so, and the hybrid hasn't tested any other charge. The valence-band top is the perfect cell's highest level, moved by r²SCAN's step from its k-point to the true top, and the gap of 5.0 eV is HSE06's by our DFT code.", "As the Fermi level rises through the gap, the defect's charge goes from +2 to +1, then 0. (+2/+1) lies 2.11 eV above the valence-band top and 2.86 eV below the conduction-band bottom. (+1/0) lies 3.44 eV above the valence-band top and 1.53 eV below the conduction-band bottom. No negative state was found to be stable in the gap.", "At a charge of +2, one V atom nearby moves 1.2 Å away from the site, and then has 3 O at 1.67 to 1.75 Å. At a charge of +1, with one unpaired electron and 83% of the atoms' spin on one V, one V atom nearby moves 1.0 Å away from the site, and then has 3 O at 1.71 to 1.82 Å. At a charge of 0, with two unpaired electrons and 86% of the atoms' spin on one V, its nearest V (at first 1.70 Å away) moves about 0.4 Å outwards.", "Where a closed shell's last filled and first empty orbitals lay close in energy and were at least partly localised, our DFT code relaxed it in r²SCAN both without spin and as a triplet. For the charge of 0, where they lay 0.62 eV apart, the triplet was then relaxed in VASP too, and there it lies 0.15 eV lower than the closed shell, and so takes its place. Our DFT code then ran HSE06 on both spins, each held at its own structure in r²SCAN. The higher spin's energy is VASP's for the closed shell plus our DFT code's difference, and its atoms' spins are our DFT code's, by Hirshfeld's partition. In HSE06 the triplet at 0 is 0.53 eV lower than the closed shell, and takes its place. No state with opposed spins and no net moment was sought.", "Where this defect's charge is +2, an atom has left its site, or a carrier lies some way off, so the defect has no clear centre. The size correction's point charge is then put at whichever of several places, among the defect's parts, makes the correction largest. One point charge describes so extended a defect only roughly, so that energy and its levels are less sure.", "No run was made at a negative charge, since the search stops where PBEsol shows no level of the defect's own for more electrons, so such a state isn't ruled out.", "Each charge's spin was chosen at a k-point that splits degenerate levels, and in PBEsol unless another came close there or a triplet was run as above, so a higher one may be the true one. Only the nearest neighbours are listed, so longer bonds may be left out.", "At +2 the search also started with the cation that has lost its O bonded to another anion nearby. The sites were compared without such starts, which only the reported one had. Where that left a charge with several likely forms, r²SCAN relaxed each, and chose among them. At +1 the hybrid was also run on a form or spin that lay a little higher, and took the lower by its own energies. A lower form that none of the starts leads to isn't ruled out.", "The remaining notes are on the crystal's structure and ground state.", "The crystal lies 19 meV per atom above another structure of this formula, one from the Materials Project in space group Cmce."]}, "run_times": {"this_property": ["Our DFT code, r²SCAN single point (13 atoms, 4×4×4 k-mesh): 5 s on 4 vCPUs (AMD EPYC).", "Our DFT code, HSE06 single point with band energies (13 atoms, 50 k-points, bands at 4 k-points): 32 s on 16 vCPUs (AMD EPYC).", "Our DFT code, r²SCAN single point with band energies (13 atoms, 5×5×5 k-mesh, bands at 4 k-points): 6 s on 4 vCPUs (AMD EPYC).", "Our DFT code, r²SCAN DFPT Γ-point phonons, permittivity and Born charges with their ground state (13 atoms, 4×4×4 k-mesh, further k-points of its own for the field's response): 18 s on 16 vCPUs (AMD EPYC).", "pydefect, finite-size charge corrections, 18 runs: 2 to 5 s each on 4 vCPUs (AMD EPYC), summing to 59 s.", "Our DFT code, r²SCAN relaxation of a supercell's atoms, to compare its spins, 2 runs (77 atoms, 1 k-point): 37 s (2 steps) and 3.0 min (spin-polarised, 4 steps) on 4 vCPUs (Intel Xeon).", "Our DFT code, HSE06 single point of a supercell, to compare its spins, 2 runs (77 atoms, 1 k-point): 2.8 min and 5.7 min (spin-polarised) on 4 vCPUs (Intel Xeon).", "Its runs, timed or not, include those on the perfect crystal, and the semilocal search for the defect's structures."]}}